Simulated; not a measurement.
{"subject": "A step of wet etching: the Si–Si bond of SiF–Si across the dimer of a nine-atom cage cut from Si(100) and capped with H, attacked in water by HO₂⁻, as an oxidant, with 3 further water molecules", "context": "The cluster is a free molecule that stands for one site of silicon, with no lattice to hold it. The etchant is met in the SC-1 clean. Clusters and etchants are crossed systematically, so this needn't be a workable etch, and one step's rate isn't a film's etch rate.", "cluster_smiles": "F[Si:1]12[SiH2][SiH]3[SiH2][SiH]([SiH2]1)[SiH2][SiH:2]2[SiH2]3", "etchant_smiles": "[O-:3][OH:4]", "numbered_atoms": "1 is the centre, 2 leaves it, and 3 or an atom like it attacks, and parts from 4. Protons on N, O, S and halogens are free to move, so the names are of the starting forms.", "total_charge": -1, "method": {"search": "A learned potential (OrbMol-v2), with a correction for the solvent that we fitted to DFT, searched at random for the complexes, intermediates and saddles, with protons passing directly or by way of the other molecules. It kept only paths on which the named etchant breaks the named bond, though a water may bind the centre too, and which leave the cluster's other bonds whole. So an attack by another of the molecules, on another bond or on a capping group may be faster. Most of that search ran on a quicker network that we taught to copy the potential, which then refined the lowest. A further search sought only a 1,2-shift, in which the oxidant's O binds one end of the bond, and the other end moves on to it as the oxidant splits. All structures are closed shells, so no path by way of radicals, or of the solid's own electrons and holes, was searched.", "structures_and_vibrations": "B3LYP-D4 in PySCF, in a C-PCM continuum of water with SMD's radii (but at least 2 Å for metals), then converged the lowest candidates, followed each saddle downhill to both its ends by relaxations in short steps, and gave the vibrations, by differences of its forces. Its basis is def2-SVP on H to F, and def2-TZVP on heavier atoms without the main groups' f functions, with diffuse functions on N, chalcogens and halogens. Every structure, vibration and energy here is from DFT or beyond. ", "energies": "Final energies are single points by PySCF, in the def2-TZVPD basis with density fitting, in SMD's continuum of water at 25 °C, with SMD18's radii for Br and I and at least 2 Å for each metal. Elements past Kr have def2's scalar-relativistic core potentials, and there is no other relativity, no spin–orbit coupling and no counterpoise correction. The second continuum is C-PCM, with 1.2 times the van der Waals radii (1.32 Å for H, and at least 2.4 Å for metals) and no surface tensions. The values in a vacuum are on the same structures. There most ions with two or more negative charges don't bind their last electrons, which only the basis holds in. CCSD(T) is a composite estimate of its basis limit in a vacuum, with ωB97M-V's solvation energy added: Hartree–Fock in quadruple zeta, MP2's correlation extrapolated from triple and quadruple zeta (both by PySCF), and Psi4's DLPNO-CCSD(T) less its local MP2 in triple zeta, with its normal cut-offs, but for a tight one on pairs and looser ones on triples. The bases are jun-cc-pV(n+d)Z for H, B to F and Al to Cl, cc-pwCVnZ for the d block, and aug-cc-pwCVnZ less its highest diffuse shell for the heavier p block, with core potentials from Cu on. The d block's outer cores and the heavier p block's d shells are correlated, and other cores are frozen. On 14 small reactions of ours, the local approximation was 0.014 eV (0.6% of their mean size) from canonical CCSD(T) on average, and at most 0.04 eV (3%), and bound every complex a little too weakly.", "charges_and_bond_orders": "Charges, Wiberg's bond orders (both in intrinsic atomic orbitals) and frontier levels are ωB97M-V's in SMD. Atoms are numbered by their lines in that point's own structure, and angles are in degrees.", "free_energies": "A free energy adds to each method's energy the zero-point and thermal terms of a rigid rotor and harmonic oscillator, with Grimme's free-rotor entropy for soft modes, at 1 mol/L. Each state is the lowest arrangement that was found for it, with no symmetry number or entropy of conformers, so values are for one bond. Changes of conformer and of hydrogen bonds, the moves of protons away from an intermediate's centre or within the reactants' and products' complexes, and a metal's uptake of water are all taken to be fast.", "barriers_and_rates": "The barrier is the largest rise in free energy along the path, from the separate reactants, their complex, or any intermediate that is reached before that rise's top. B3LYP-D4, with estimated thermal terms, judges which minima off the path are so reached. But where such a minimum seemed deep enough to raise the barrier, and its way in lay within about 30 kJ/mol of that top, ωB97M-V at 25 °C settles it for all methods. Every method's barrier is along the path that is lowest by ωB97M-V, which needn't be its own lowest. Rates are Eyring's, with no tunnelling or recrossing. The continuum is that of pure water at 25 °C at every temperature, which is a rough stand-in for a hot or concentrated bath, and its own entropy is counted in the energy. Bringing molecules together costs a gas's entropy here, so a barrier from the separate reactants probably grows too fast with temperature, by roughly 15 kJ/mol in 100 K, and these rates give no reliable activation energy."}, "known_errors": "These calculations missed their check against measurements, in every method. On 31 measured rates of molecules in water, ωB97M-V's barriers are 13 kJ/mol (17%) off on average, which is over a hundredfold in rate. It orders 49 of 53 clearly different pairs of molecules' rates rightly, but its differences are about as far off as the measured ones are large. Against 19 etch rates of Si, Ge and their compounds, each taken as one site's barrier, it's 27 kJ/mol (30%) off, and orders only 16 of 21 clear pairs rightly, so it doesn't predict selectivities. Its 22 activation energies are 30 kJ/mol (51%) too low on average. No molecule tested an oxidation, fluoride's attack on Si, or any bond of Si or Ge but Si–O, and nothing tested HfO₂, ZrO₂, a low-k film or any III–V compound but AlN. For Si–Si and Si–H bonds, ωB97M-V's barriers are 4 kJ/mol (5%) off on average against five etch rates of silicon, in baths with no oxidant. In our oxidations by peroxides, ωB97M-V is on average 14 kJ/mol (about 12% of the barrier) above CCSD(T) at 100 highest saddles whose O–O is over 1.7 Å, by up to 49, but on average level with it at 292 shorter ones. So a barrier with a long O–O is probably too high, and its choice between two mechanisms with unlike O–O lengths is unreliable. The products' complex is the lowest oxidised form that was found, which may lie further steps beyond the last saddle. In our own tests, three new searches in place of the one, with an earlier and less thorough way of following them up, moved 102 barriers by 4 kJ/mol (6%) on average, 13 of them by over 10, and by at most 26. Converging and vibrating the structures again in a triple-zeta basis on every atom moved 21 smaller cases' barriers by 1.2 kJ/mol (1.4%) on average, and by at most 4. The forces leave out the grid's response. Adding it, on a finer grid, moved 34 structures' free energies by 0.3 kJ/mol on average (0.4% of a typical barrier), and by at most 3.", "separate_reactants": {"about": "The zero of every level is the cluster alone at 1 mol/L, and the etchant together with its waters at 1 mol/L, each in the continuum. The etchant's waters are arranged as in a further search, for forms with fewer hydrogen bonds, whose softer vibrations lower the free energy. ", "cluster": {"centre": "Si2", "centre's_charge": 0.6, "centre's_neighbours": [{"atoms": "Si2–Si8", "group": "SiH(Si)(Si), which leaves", "length_ang": 2.38, "bond_order": 0.94, "charge": 0.01}, {"atoms": "Si2–F1", "group": "F", "length_ang": 1.648, "bond_order": 0.6, "charge": -0.58, "hydrogen_bonds_accepted": 0, "angle_from_the_leaving_atom": 112}, {"atoms": "Si2–Si3", "group": "SiH₂(Si)", "length_ang": 2.354, "bond_order": 0.96, "charge": 0.2, "angle_from_the_leaving_atom": 106}, {"atoms": "Si2–Si10", "group": "SiH₂(Si)", "length_ang": 2.354, "bond_order": 0.96, "charge": 0.2, "angle_from_the_leaving_atom": 106}], "highest_filled_eV": -8.915, "lowest_empty_eV": -0.143}, "etchant_with_its_waters": {"molecules": "HO₂⁻ + 3 H₂O", "highest_filled_eV": -8.871, "imaginary_modes_counted_as_real_per_cm": ["54i"]}}, "mechanism": "oxidation in several steps", "lowest_path_found": [{"point": "the reactants' complex", "molecules": "Si₉H₁₃F + HO₂⁻ + 3 H₂O", "free_energy_at_25_C_kJ_per_mol": {"ωB97M-V": 31.1, "PBE0-D3(BJ)": 35.8, "r²SCAN-D4": 31.3, "LC-ωPBE-D3(BJ)": 35.3, "ωB97M-V in C-PCM": 36.8}, "energy_without_thermal_terms_by_ωB97M-V_kJ_per_mol": -31.1, "centre": "Si2", "centre's_charge": 0.59, "centre's_neighbours": [{"atoms": "Si2–Si9", "group": "SiH(Si)(Si), which leaves", "length_ang": 2.374, "bond_order": 0.94, "charge": 0.02}, {"atoms": "Si2–F1", "group": "F", "length_ang": 1.653, "bond_order": 0.6, "charge": -0.57, "hydrogen_bonds_accepted": 1, "angle_from_the_leaving_atom": 113}, {"atoms": "Si2–Si3", "group": "SiH₂(Si)", "length_ang": 2.356, "bond_order": 0.95, "charge": 0.2, "angle_from_the_leaving_atom": 105}, {"atoms": "Si2–Si7", "group": "SiH₂(Si)", "length_ang": 2.353, "bond_order": 0.96, "charge": 0.21, "angle_from_the_leaving_atom": 107}], "imaginary_modes_counted_as_real_per_cm": ["18i"]}, {"point": "held point 1", "what": "No lower saddle was found for this part, in which Si2–O11 forms. In its place this is the structure relaxed with Si2–O11 held apart, from which DFT falls to the bonded side when it's let go.", "force_left_on_that_bond_eV_per_ang": 0.02, "free_energy_at_25_C_kJ_per_mol": {"ωB97M-V": 39.4, "PBE0-D3(BJ)": 43.8, "r²SCAN-D4": 38.3, "LC-ωPBE-D3(BJ)": 44.2, "ωB97M-V in C-PCM": 45.8}, "energy_without_thermal_terms_by_ωB97M-V_kJ_per_mol": -27.5, "centre": "Si2", "centre's_charge": 0.57, "centre's_neighbours": [{"atoms": "Si2–Si9", "group": "SiH(Si)(Si), which leaves", "length_ang": 2.37, "bond_order": 0.95, "charge": 0.03}, {"atoms": "Si2–F1", "group": "F", "length_ang": 1.661, "bond_order": 0.59, "charge": -0.56, "hydrogen_bonds_accepted": 2, "angle_from_the_leaving_atom": 113}, {"atoms": "Si2–Si3", "group": "SiH₂(Si)", "length_ang": 2.354, "bond_order": 0.96, "charge": 0.21, "angle_from_the_leaving_atom": 106}, {"atoms": "Si2–Si7", "group": "SiH₂(Si)", "length_ang": 2.353, "bond_order": 0.96, "charge": 0.21, "angle_from_the_leaving_atom": 108}, {"atoms": "Si2–O11", "group": "O(O)", "length_ang": 3.369, "bond_order": 0, "charge": -0.58, "hydrogen_bonds_accepted": 2, "angle_from_the_leaving_atom": 72}]}, {"point": "intermediate 1", "what": "an adduct", "molecules": "Si₉H₁₄O₂F⁻ + 3 H₂O", "free_energy_at_25_C_kJ_per_mol": {"ωB97M-V": -6.5, "PBE0-D3(BJ)": -0.7, "r²SCAN-D4": -15.4, "LC-ωPBE-D3(BJ)": 10.4, "ωB97M-V in C-PCM": -13.9}, "energy_without_thermal_terms_by_ωB97M-V_kJ_per_mol": -78.7, "centre": "Si2", "centre's_charge": 0.77, "centre's_neighbours": [{"atoms": "Si2–Si9", "group": "SiH(Si)(Si), which leaves", "length_ang": 2.535, "bond_order": 0.72, "charge": -0.1}, {"atoms": "Si2–F1", "group": "F", "length_ang": 1.78, "bond_order": 0.4, "charge": -0.63, "hydrogen_bonds_accepted": 1, "angle_from_the_leaving_atom": 168}, {"atoms": "Si2–Si3", "group": "SiH₂(Si)", "length_ang": 2.363, "bond_order": 0.92, "charge": 0.17, "angle_from_the_leaving_atom": 96}, {"atoms": "Si2–Si7", "group": "SiH₂(Si)", "length_ang": 2.364, "bond_order": 0.92, "charge": 0.17, "angle_from_the_leaving_atom": 95}, {"atoms": "Si2–O11", "group": "O(O)", "length_ang": 1.763, "bond_order": 0.61, "charge": -0.51, "hydrogen_bonds_accepted": 2, "angle_from_the_leaving_atom": 80}]}, {"point": "saddle 1", "what": "Between the two ends of its descents, Si9–O12 forms, Si2–Si9 breaks, O11–O12 breaks and H32 moves from O14 to O11.", "unstable_mode_per_cm": "355i", "that_mode_mostly_changes": ["O11–O12", "Si9–O12"], "free_energy_at_25_C_kJ_per_mol": {"ωB97M-V": 12.6, "PBE0-D3(BJ)": 11.4, "r²SCAN-D4": -16.2, "LC-ωPBE-D3(BJ)": 40.7, "ωB97M-V in C-PCM": 7.9}, "energy_without_thermal_terms_by_ωB97M-V_kJ_per_mol": -53.0, "centre": "Si2", "centre's_charge": 0.88, "centre's_neighbours": [{"atoms": "Si2–Si9", "group": "SiH(Si)(Si), which leaves", "length_ang": 2.594, "bond_order": 0.6, "charge": -0.06}, {"atoms": "Si2–F1", "group": "F", "length_ang": 1.705, "bond_order": 0.48, "charge": -0.64, "hydrogen_bonds_accepted": 0, "angle_from_the_leaving_atom": 159}, {"atoms": "Si2–Si3", "group": "SiH₂(Si)", "length_ang": 2.38, "bond_order": 0.88, "charge": 0.14, "angle_from_the_leaving_atom": 93}, {"atoms": "Si2–Si7", "group": "SiH₂(Si)", "length_ang": 2.36, "bond_order": 0.92, "charge": 0.15, "angle_from_the_leaving_atom": 98}, {"atoms": "Si2–O12", "group": "O(O)", "length_ang": 1.733, "bond_order": 0.62, "charge": -0.56, "hydrogen_bonds_accepted": 1, "angle_from_the_leaving_atom": 69}], "other_changing_bonds": [{"atoms": "Si9–O12", "length_ang": 2.548, "bond_order": 0.14}, {"atoms": "O11–O12", "length_ang": 1.598, "bond_order": 0.83}, {"atoms": "O11–H32", "length_ang": 1.747, "bond_order": 0.1}]}, {"point": "the products' complex", "molecules": "Si₉H₁₄O₂F⁻ + 3 H₂O", "free_energy_at_25_C_kJ_per_mol": {"ωB97M-V": -514.6, "PBE0-D3(BJ)": -493.6, "r²SCAN-D4": -511.5, "LC-ωPBE-D3(BJ)": -503.7, "ωB97M-V in C-PCM": -517.3}, "energy_without_thermal_terms_by_ωB97M-V_kJ_per_mol": -589.5, "centre": "Si2", "centre's_charge": 1.15, "centre's_neighbours": [{"atoms": "Si2–Si9", "group": "SiH(O)(Si)(Si), which leaves", "length_ang": 4.407, "bond_order": 0, "charge": 0.71}, {"atoms": "Si2–F1", "group": "F", "length_ang": 1.655, "bond_order": 0.57, "charge": -0.6, "hydrogen_bonds_accepted": 0}, {"atoms": "Si2–Si3", "group": "SiH₂(Si)", "length_ang": 2.358, "bond_order": 0.9, "charge": 0.14}, {"atoms": "Si2–Si7", "group": "SiH₂(Si)", "length_ang": 2.373, "bond_order": 0.89, "charge": 0.12}, {"atoms": "Si2–O11", "group": "O", "length_ang": 1.598, "bond_order": 0.94, "charge": -1.01, "hydrogen_bonds_accepted": 3}]}], "barrier": {"at_25_C_kJ_per_mol": {"ωB97M-V": 39.4, "PBE0-D3(BJ)": 43.8, "r²SCAN-D4": 38.3, "LC-ωPBE-D3(BJ)": 44.2, "ωB97M-V in C-PCM": 45.8}, "range_over_the_methods_kJ_per_mol": 7.5, "that_range_as_percent_of_ωB97M-V's_barrier": 19, "by_ωB97M-V_it_runs": "from the separate reactants to held point 1", "its_parts_by_ωB97M-V_kJ_per_mol": {"energy_in_a_vacuum": -64.8, "the_continuum": 37.4, "zero_point_energy": 7.2, "thermal_enthalpy": -1.3, "minus_T_times_entropy": 61.0}, "the_same_rise_by_the_structures'_B3LYP-D4_kJ_per_mol": 44.5}, "rates": [{"celsius": 25, "barrier_by_ωB97M-V_kJ_per_mol": 39.4, "log10_of_the_rate_per_second_with_1_mol_per_L_of_etchant": {"ωB97M-V": 5.9, "PBE0-D3(BJ)": 5.1, "r²SCAN-D4": 6.1, "LC-ωPBE-D3(BJ)": 5.1, "ωB97M-V in C-PCM": 4.8}, "log10_of_the_dilute_rate_constant_from_the_separate_reactants_by_ωB97M-V_L_per_mol_s": 5.9}, {"celsius": 80, "barrier_by_ωB97M-V_kJ_per_mol": 50.7, "log10_of_the_rate_per_second_with_1_mol_per_L_of_etchant": {"ωB97M-V": 5.4, "PBE0-D3(BJ)": 4.7, "r²SCAN-D4": 5.5, "LC-ωPBE-D3(BJ)": 4.7, "ωB97M-V in C-PCM": 4.4}}], "other_minima": [{"point": "intermediate 2", "what": "an intermediate with the bond broken and a new group on the centre", "molecules": "Si₉H₁₄O₂F⁻ + 3 H₂O", "free_energy_at_25_C_kJ_per_mol": {"ωB97M-V": -2.5, "PBE0-D3(BJ)": 8.5, "r²SCAN-D4": -2.0, "LC-ωPBE-D3(BJ)": 25.3, "ωB97M-V in C-PCM": -13.3}, "energy_without_thermal_terms_by_ωB97M-V_kJ_per_mol": -77.8, "centre": "Si2", "centre's_charge": 1.08, "centre's_neighbours": [{"atoms": "Si2–Si9", "group": "SiH(Si)(Si), which leaves", "length_ang": 4.421, "bond_order": 0, "charge": -0.43}, {"atoms": "Si2–F1", "group": "F", "length_ang": 1.642, "bond_order": 0.6, "charge": -0.59, "hydrogen_bonds_accepted": 0, "angle_from_the_leaving_atom": 175}, {"atoms": "Si2–Si3", "group": "SiH₂(Si)", "length_ang": 2.365, "bond_order": 0.93, "charge": 0.16, "angle_from_the_leaving_atom": 71}, {"atoms": "Si2–Si7", "group": "SiH₂(Si)", "length_ang": 2.364, "bond_order": 0.94, "charge": 0.18, "angle_from_the_leaving_atom": 78}, {"atoms": "Si2–O11", "group": "O(O)", "length_ang": 1.686, "bond_order": 0.72, "charge": -0.53, "hydrogen_bonds_accepted": 1, "angle_from_the_leaving_atom": 75}]}], "ways_into_side_wells": [{"from": "intermediate 1", "to": "intermediate 2", "point": "held point 2", "what": "No lower saddle was found for this part, in which Si2–Si9 breaks. In its place this is the structure relaxed with Si2–Si9 held apart, from which DFT falls to the bonded side when it's let go.", "force_left_on_that_bond_eV_per_ang": 0.08, "free_energy_at_25_C_kJ_per_mol": {"ωB97M-V": 0.5, "PBE0-D3(BJ)": 18.3, "r²SCAN-D4": 10.1, "LC-ωPBE-D3(BJ)": 32.2, "ωB97M-V in C-PCM": -1.4}, "energy_without_thermal_terms_by_ωB97M-V_kJ_per_mol": -64.7, "centre": "Si2", "centre's_charge": 1.06, "centre's_neighbours": [{"atoms": "Si2–Si9", "group": "SiH(Si)(Si), which leaves", "length_ang": 3.817, "bond_order": 0.07, "charge": -0.42}, {"atoms": "Si2–F1", "group": "F", "length_ang": 1.636, "bond_order": 0.61, "charge": -0.58, "hydrogen_bonds_accepted": 0, "angle_from_the_leaving_atom": 82}, {"atoms": "Si2–Si3", "group": "SiH₂(Si)", "length_ang": 2.358, "bond_order": 0.94, "charge": 0.17, "angle_from_the_leaving_atom": 75}, {"atoms": "Si2–Si7", "group": "SiH₂(Si)", "length_ang": 2.362, "bond_order": 0.94, "charge": 0.17, "angle_from_the_leaving_atom": 75}, {"atoms": "Si2–O12", "group": "O(O)", "length_ang": 1.712, "bond_order": 0.66, "charge": -0.52, "hydrogen_bonds_accepted": 2, "angle_from_the_leaving_atom": 172}], "other_imaginary_modes_counted_as_real_per_cm": ["2i"]}], "net_reaction": {"about": "That bond's reaction with the neutral reagent, between separate molecules in the continuum with no explicit water, each at 1 mol/L but for water, which is pure. The path's own products may differ from these, as by taking up water. Against eight measured equilibria, ωB97M-V's net reactions are 28 kJ/mol (109%) too favourable for the four in which HF replaces a borate's OH, and 6 (47%) off on average for the rest.", "smiles": "F[Si]12[SiH2][SiH]3[SiH2][SiH]([SiH2][SiH]1[SiH2]3)[SiH2]2 + OO >> F[Si]12O[SiH]3[SiH2][SiH]([SiH2][SiH]([SiH2]3)[SiH2]1)[SiH2]2 + O", "free_energy_at_25_C_kJ_per_mol": {"ωB97M-V": -506.6, "PBE0-D3(BJ)": -481.2, "r²SCAN-D4": -497.1, "LC-ωPBE-D3(BJ)": -498.6, "CCSD(T)": -512.7, "ωB97M-V in C-PCM": -508.6}, "energy_without_thermal_terms_by_ωB97M-V_kJ_per_mol": -523.1}, "other_saddles_or_held_points": {"about": "These are the structures' own B3LYP-D4 energies, with no thermal terms, above the reactants' complex. None is on the paths above.", "list": [{"between": ["an intermediate with the bond broken and a new group on the centre", "an adduct"], "is_a_saddle": true, "energy_kJ_per_mol": -18.5, "changing_bonds_ang": ["Si–Si 3.29"]}, {"between": ["the products' complex", "an intermediate with the bond broken and a new group on the centre"], "is_a_saddle": true, "energy_kJ_per_mol": -3.8, "changing_bonds_ang": ["Si–O 2.61", "O–O 1.60"]}, {"between": ["intermediate 1", "an intermediate with the bond whole"], "is_a_saddle": true, "energy_kJ_per_mol": 8.5, "changing_bonds_ang": ["Si–O 2.72", "Si–O 2.47"]}, {"between": ["the reactants' complex", "an adduct"], "is_a_saddle": true, "energy_kJ_per_mol": 15.9, "changing_bonds_ang": ["Si–O 2.25", "O–H 1.28", "O–H 1.15"]}, {"between": ["the products' complex", "an intermediate with the bond whole"], "is_a_saddle": true, "energy_kJ_per_mol": 21.9, "changing_bonds_ang": ["Si–Si 2.57", "Si–O 2.75", "Si–O 1.80", "O–O 1.50"]}, {"between": ["intermediate 2", "a side reaction's product"], "is_a_saddle": true, "energy_kJ_per_mol": 53.1, "changing_bonds_ang": ["Si–H 1.68", "O–H 1.45"]}]}, "starts_in_the_search": 11575, "doubts": ["Some of these results are doubtful; see the notes after them."], "series": ["A bond across the dimer of a nine-atom cage cut from Si(100) and capped with H, in which what changes is the centre's groups", "Si–Si bonds of a centre with F in cages cut from silicon, in which what changes is the site", "SiF–Si across the dimer of a nine-atom cage cut from Si(100) and capped with H with each etchant"], "structures_ang": {"the separate cluster": ["F -3.486 -0.109 1.124", "Si -1.876 0.014 0.792", "Si -1.090 2.230 0.892", "Si 0.781 2.036 -0.520", "Si 2.333 0.536 0.418", "Si 1.352 -1.550 0.894", "Si 0.312 -2.392 -1.038", "Si -1.350 -0.764 -1.395", "Si -0.238 1.053 -2.395", "Si -0.539 -1.249 2.261", "H -2.074 3.180 0.304", "H -0.768 2.658 2.279", "H 1.432 3.346 -0.802", "H 3.463 0.340 -0.533", "H 2.888 1.119 1.672", "H 2.357 -2.471 1.492", "H 1.226 -2.518 -2.205", "H -0.282 -3.726 -0.752", "H -2.542 -1.249 -2.143", "H -1.198 2.011 -3.009", "H 0.725 0.611 -3.438", "H -0.264 -0.537 3.537", "H -1.161 -2.568 2.563"], "the reactants' complex": ["F 0.522 -1.252 -2.507", "Si 1.122 -0.351 -1.258", "Si 2.623 1.288 -2.041", "Si 2.478 2.824 -0.265", "Si 3.223 1.829 1.733", "Si 2.085 -0.181 2.184", "Si 2.337 -1.599 0.324", "Si -0.226 0.237 2.169", "Si -0.558 0.840 -0.078", "Si 0.145 3.085 -0.188", "O -3.452 -1.604 -0.843", "O -4.238 -2.834 -0.980", "O -2.370 -1.206 -3.231", "O -1.089 -2.542 -0.096", "O -4.053 -0.730 1.564", "H 3.991 0.757 -2.280", "H 2.133 1.933 -3.292", "H 3.227 4.086 -0.521", "H 3.011 2.781 2.859", "H 4.684 1.557 1.637", "H 2.589 -0.782 3.451", "H 3.762 -1.740 -0.084", "H 1.779 -2.950 0.584", "H -0.612 1.335 3.096", "H -0.984 -0.985 2.556", "H -1.931 0.624 -0.596", "H -0.322 3.752 -1.435", "H -0.327 3.884 0.975", "H -5.079 -2.511 -1.342", "H -1.415 -1.262 -3.070", "H -2.784 -1.351 -2.327", "H -1.993 -2.187 -0.351", "H -1.115 -2.613 0.869", "H -3.352 -1.070 2.139", "H -3.812 -1.064 0.643"], "held point 1": ["F 1.858 -1.010 1.503", "Si 0.615 -1.125 0.408", "Si 0.771 -3.100 -0.865", "Si -0.484 -2.426 -2.739", "Si -2.698 -1.926 -2.114", "Si -2.784 -0.349 -0.368", "Si -1.511 -1.201 1.414", "Si -1.560 1.550 -1.012", "Si 0.609 0.655 -1.157", "Si 0.651 -0.433 -3.247", "O 0.586 1.769 2.132", "O 1.126 1.119 3.330", "O -1.692 2.670 3.014", "O 4.183 0.846 1.013", "O 2.621 3.087 1.339", "H 2.172 -3.381 -1.285", "H 0.231 -4.290 -0.158", "H -0.475 -3.433 -3.836", "H -3.425 -1.396 -3.302", "H -3.384 -3.176 -1.682", "H -4.200 -0.070 0.000", "H -1.628 -0.364 2.635", "H -1.887 -2.600 1.753", "H -1.674 2.637 -0.006", "H -2.008 2.081 -2.329", "H 1.712 1.629 -0.975", "H -0.004 0.369 -4.316", "H 2.040 -0.748 -3.681", "H 1.510 0.303 2.966", "H -0.812 2.309 2.654", "H -2.327 1.953 2.875", "H 3.539 0.135 1.156", "H 3.656 1.675 1.136", "H 2.898 3.648 2.077", "H 1.773 2.595 1.667"], "intermediate 1": ["F 0.824 -2.096 2.340", "Si 0.319 -1.044 0.995", "Si 1.446 -2.395 -0.582", "Si 0.420 -2.039 -2.662", "Si -1.857 -2.607 -2.543", "Si -2.969 -1.404 -0.858", "Si -1.927 -1.747 1.216", "Si -2.490 0.877 -1.065", "Si -0.180 0.850 -0.613", "Si 0.669 0.287 -2.733", "O 1.068 0.304 1.849", "O 1.746 0.087 3.161", "O -0.088 2.716 2.614", "O 1.928 4.240 1.494", "O 3.213 1.834 0.743", "H 2.872 -1.962 -0.702", "H 1.472 -3.835 -0.190", "H 1.072 -2.784 -3.778", "H -2.507 -2.332 -3.857", "H -1.995 -4.071 -2.291", "H -4.419 -1.755 -0.856", "H -2.638 -0.896 2.219", "H -2.046 -3.155 1.697", "H -3.269 1.620 -0.031", "H -2.851 1.460 -2.390", "H 0.251 2.241 -0.281", "H -0.036 0.942 -3.873", "H 2.121 0.603 -2.874", "H 1.597 -0.877 3.283", "H 0.251 1.833 2.345", "H -0.066 2.708 3.582", "H 1.169 3.765 1.913", "H 1.545 4.686 0.723", "H 2.843 2.720 0.949", "H 2.512 1.227 1.053"], "saddle 1": ["F -1.504 -0.468 2.421", "Si -0.482 -0.296 1.067", "Si 0.703 -2.285 1.617", "Si 2.715 -2.294 0.404", "Si 3.992 -0.363 0.803", "Si 2.745 1.594 0.430", "Si 0.849 1.509 1.801", "Si 1.668 1.537 -1.649", "Si 0.293 -0.351 -1.408", "Si 1.799 -2.131 -1.742", "O -3.056 0.859 0.646", "O -1.765 0.175 0.000", "O -2.174 3.323 -0.306", "O -5.335 -0.285 -0.335", "O -3.212 -1.983 -1.181", "H 0.929 -2.445 3.087", "H -0.057 -3.499 1.183", "H 3.551 -3.506 0.646", "H 5.193 -0.381 -0.083", "H 4.493 -0.355 2.208", "H 3.601 2.794 0.663", "H 1.204 1.353 3.243", "H 0.110 2.803 1.685", "H 2.599 1.498 -2.814", "H 0.856 2.786 -1.779", "H -0.693 -0.361 -2.531", "H 1.096 -3.405 -2.071", "H 2.807 -1.897 -2.818", "H -2.860 1.772 0.325", "H -1.592 3.642 0.402", "H -1.561 3.082 -1.020", "H -4.536 0.202 -0.009", "H -5.687 0.262 -1.052", "H -4.087 -1.583 -1.005", "H -2.603 -1.301 -0.828"], "the products' complex": ["F 1.616 1.337 -3.142", "Si 1.060 0.607 -1.765", "Si 2.672 -1.008 -1.168", "Si 2.115 -1.818 0.963", "Si 2.436 -0.045 2.467", "Si 0.853 1.639 2.059", "Si 0.940 2.367 -0.177", "Si -1.228 0.732 2.648", "Si -1.809 -1.002 1.168", "Si -0.092 -2.621 1.087", "O -0.358 -0.070 -2.055", "O -2.189 -0.368 -0.317", "O -0.557 -2.554 -3.039", "O -2.152 1.648 -3.251", "O -3.254 2.152 -0.640", "H 2.706 -2.122 -2.157", "H 4.040 -0.419 -1.095", "H 3.027 -2.942 1.330", "H 3.821 0.483 2.308", "H 2.291 -0.517 3.873", "H 1.144 2.807 2.943", "H 2.153 3.226 -0.306", "H -0.246 3.230 -0.452", "H -1.128 0.192 4.035", "H -2.284 1.785 2.644", "H -3.036 -1.686 1.668", "H -0.342 -3.571 -0.036", "H -0.206 -3.400 2.356", "H -1.489 1.007 -2.895", "H -1.441 -0.252 -1.009", "H -0.451 -3.138 -2.274", "H -0.470 -1.634 -2.667", "H -2.615 1.948 -2.442", "H -2.907 1.251 -0.438", "H -2.620 2.756 -0.222"], "intermediate 2": ["F -1.191 2.579 -2.849", "Si -0.782 1.476 -1.704", "Si 1.545 1.773 -1.404", "Si 2.211 1.993 0.838", "Si 0.542 3.084 2.071", "Si -1.341 1.690 2.190", "Si -2.333 1.714 0.065", "Si -0.740 -0.491 2.827", "Si 0.671 -1.496 1.230", "Si 2.561 -0.168 1.687", "O -1.193 -0.024 -2.355", "O -0.310 -0.414 -3.446", "O 1.094 -2.222 -2.149", "O -2.045 -2.246 -0.815", "O -0.833 -4.216 -2.313", "H 1.869 3.011 -2.169", "H 2.264 0.644 -2.050", "H 3.448 2.832 0.834", "H 0.189 4.399 1.462", "H 1.052 3.358 3.446", "H -2.342 2.299 3.118", "H -2.986 3.032 -0.177", "H -3.371 0.659 -0.091", "H -2.039 -1.224 2.972", "H -0.227 -0.360 4.231", "H 1.069 -2.701 2.068", "H 2.981 -0.007 3.118", "H 3.785 -0.674 0.987", "H 0.257 -1.118 -2.988", "H 0.530 -3.027 -2.237", "H 0.966 -1.952 -1.207", "H -1.281 -2.081 -0.214", "H -1.952 -1.513 -1.456", "H -0.693 -5.005 -1.768", "H -1.372 -3.605 -1.751"], "held point 2": ["F -2.964 0.401 -0.922", "Si -1.514 -0.201 -0.462", "Si -1.146 0.262 1.820", "Si 0.898 1.343 2.225", "Si 2.512 0.479 0.757", "Si 2.053 1.180 -1.433", "Si 0.103 0.095 -2.158", "Si 1.455 3.446 -1.517", "Si -0.597 3.503 -0.358", "Si 0.425 3.593 1.766", "O -2.771 -2.397 0.260", "O -1.723 -1.893 -0.620", "O -1.911 -3.404 -2.994", "O 0.670 -3.408 0.033", "O -1.300 -3.929 1.887", "H -1.198 -1.045 2.536", "H -2.284 1.085 2.317", "H 1.306 1.031 3.629", "H 3.865 0.958 1.163", "H 2.545 -1.013 0.832", "H 3.170 0.755 -2.330", "H 0.404 -1.270 -2.682", "H -0.557 0.850 -3.259", "H 2.620 4.282 -1.075", "H 1.311 3.744 -2.979", "H -0.915 4.984 -0.525", "H 1.656 4.418 2.000", "H -0.520 4.010 2.853", "H -0.053 -2.890 -0.371", "H -1.143 -3.122 -3.514", "H -1.854 -2.865 -2.178", "H 1.316 -2.742 0.319", "H -0.462 -3.829 1.375", "H -1.148 -3.439 2.710", "H -2.246 -2.973 0.895"]}, "notes_on_the_results": {"doubts": ["The highest point of the climb is held point 1, and no saddle, so the barrier is only a rough one."]}, "run_times": ["search by a learned potential (OrbMol-v2) plus a model of solvation, 3 runs (35 atoms): 573 to 776 s each on 32 vCPUs (AMD EPYC, Intel Xeon).", "convergence of saddles, with the descents to their ends, by B3LYP-D4 in C-PCM water, in PySCF, 13 runs (35 atoms): 159 to 2,452 s each on 16 vCPUs (AMD EPYC, Intel Xeon).", "relaxation of the lowest candidates by B3LYP-D4 in C-PCM water, in PySCF, 8 runs (23 to 35 atoms): 75 to 1,420 s each on 16 vCPUs (AMD EPYC, Intel Xeon).", "vibrations by B3LYP-D4 in C-PCM water, in PySCF, 22 runs (23 to 35 atoms): 450 to 1,595 s each on 32 vCPUs (AMD EPYC, Intel Xeon).", "def2-TZVPD single points in PySCF, in four functionals in SMD water, and in ωB97M-V also in C-PCM and a vacuum, 11 runs (35 atoms): 1,552 to 2,045 s each on 8 vCPUs (AMD EPYC, Intel Xeon).", "search by a learned potential (OrbMol-v2) plus a model of solvation, 4 runs (12 to 24 atoms): 33 to 329 s each on 16 vCPUs (AMD EPYC).", "relaxation of the lowest candidates by B3LYP-D4 in C-PCM water, in PySCF, 4 runs (3 to 12 atoms): 17 to 139 s each on 4 vCPUs (AMD EPYC).", "vibrations by B3LYP-D4 in C-PCM water, in PySCF, 4 runs (3 to 12 atoms): 7 to 170 s each on 4 vCPUs (AMD EPYC).", "search by a learned potential (OrbMol-v2) plus a model of solvation, with no result as it stopped with an error: 42 s on 16 vCPUs (Intel Xeon).", "def2-TZVPD single points in PySCF, in four functionals in SMD water, and in ωB97M-V also in C-PCM and a vacuum, 6 runs (3 to 24 atoms): 18 to 971 s each on 4 vCPUs (AMD EPYC, Intel Xeon).", "search by a learned potential (OrbMol-v2) plus a model of solvation, 2 runs (3 to 4 atoms): 10 to 60 s each on 4 vCPUs (AMD EPYC)."]}